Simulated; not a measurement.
{"formula": "CrNi2Rh3", "space_group": "Cmmm", "property": "electric field gradients and quadrupole couplings", "method": {"name": "r²SCAN", "program": "our DFT code", "known_error": "In our tests on 74 crystals, none a known magnet or with a U, 83 quadrupole couplings lay typically 10% from the measured ones, but small ones can be far off, and in four salts with nearly degenerate d orbitals Fe's Mössbauer splittings were mostly 1.6 to 3 times too large."}, "notes": ["The gradients are for atoms at rest. Vzz is the tensor's principal value of largest size. A coupling is the size of eQVzz/h, for the isotope's tabulated quadrupole moment Q (Stone, IAEA, INDC(NDS)-0833, 2021). A site's number counts its element's sites in the structure's order.", "The gradients are those of the magnetic state, whose order, uneven filling of the orbitals or slight distortion can give a site a gradient or an asymmetry that the structure's symmetry forbids. Where it makes a site's atoms differ, the largest is given. An NQR line leaves out the hyperfine field of that order, which would split it.", "The remaining notes are on the crystal's structure and ground state.", "r²SCAN puts the magnetic metals Cr, Fe and Co too low in energy beside many of their compounds, so one that has been made can seem unstable, most of all where that element is among its competing phases.", "r²SCAN can give a metal moments that are too large, or that the real one lacks, and can choose the wrong order."], "caution": "Some of these results are doubtful; see the notes after them.", "structure": {"cell": {"a": 3.768, "b": 11.302, "c": 7.168}, "sites": [["Cr", "4i", 0, 0.3415, 0], ["Ni", "2a", 0, 0, 0], ["Ni", "2d", 0, 0, 0.5], ["Ni", "4j", 0, 0.3286, 0.5], ["Rh", "4l", 0, 0.5, 0.2554], ["Rh", "8n", 0, 0.1663, 0.2491]], "relaxed_in": "r²SCAN", "starting_structure": "a calculated one from the Alexandria database"}, "values": {"sites": {"Cr": {"Vzz_1e21_V_per_m2": -1.84, "asymmetry": 0.28, "Vzz_axis": "along c", "isotope": "53Cr", "quadrupole_coupling_size_MHz": 6.68, "highest_NQR_line_MHz": 3.38}, "Ni1": {"Vzz_1e21_V_per_m2": -1.86, "asymmetry": 0.41, "isotope": "61Ni", "quadrupole_coupling_size_MHz": 7.27, "highest_NQR_line_MHz": 3.74}, "Ni2": {"Vzz_1e21_V_per_m2": 1.4, "asymmetry": 0.65, "isotope": "61Ni", "quadrupole_coupling_size_MHz": 5.47, "highest_NQR_line_MHz": 2.92}, "Ni3": {"Vzz_1e21_V_per_m2": -2.65, "asymmetry": 0.18, "isotope": "61Ni", "quadrupole_coupling_size_MHz": 10.4, "highest_NQR_line_MHz": 5.23}, "Rh1": {"Vzz_1e21_V_per_m2": -2.41, "asymmetry": 0.93}, "Rh2": {"Vzz_1e21_V_per_m2": 2.47, "asymmetry": 0.47}}}, "ground_state": {"method": "r²SCAN", "program": "our DFT code", "energy_above_hull_meV_per_atom": 71, "magnetic_order": "ferrimagnetic"}, "notes_on_the_results": {"notes": ["By Löwdin's projections, Cr's d orbitals hold 4.94 electrons, and dxy + dx²−y² − (dxz + dyz)/2 − dz² is −0.05, with z along the axis of Vzz. These counts move charge from anions to cations, so they compare only between sites with like neighbours, and to about 0.03 electron. A positive imbalance makes Vzz more positive, but uneven p orbitals, which aren't counted, often outweigh it.", "The gradient at Ni1, Ni2 and Ni3 is less sure than the known error says. In our repeats of gradients over 0.3 × 10²¹ V/m² that passed our other checks, our DFT code's and VASP's sizes differed by over a quarter at 17 of 48 sites of Ni and 12 of 44 of Ir, against 4% of all others.", "At Ni1, Ni2, Ni3, Rh1 and Rh2, a coarser mesh of k-points may change the gradient by up to a quarter, or by 0.04 × 10²¹ V/m² where it is small.", "Where the asymmetry is near 1, Vzz's sign and axis say little."]}, "run_times": {"this_property": ["Our DFT code, r²SCAN single point with electric field gradients, 2 runs (12 atoms, spin-polarised): 47 s (600 k-points) and 1.8 min (1,152 k-points) on 16 vCPUs.", "Our DFT code, r²SCAN single point (12 atoms, 600 k-points, spin-polarised): 1.8 min on 16 vCPUs (Intel Xeon).", "Together these used 69 vCPU-minutes."]}}